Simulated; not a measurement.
{"formula": "IrSi2", "space_group": "Fm-3m", "property": "relaxed structure and formation energy", "method": {"name": "r²SCAN", "program": "dft", "known_error": "On alloys and other crystals with few anions or none in our tests, it missed measured formation enthalpies by 0.05 eV per atom and volumes by 1.5% on average. Its competing phases and elements may have used one too. Put on one zero, their energies agreed within 0.13 meV per atom in nine of ten, but about one magnetic run in fifty ended in another state."}, "notes": ["A learned potential took the relaxation's first steps, and DFT finished it. No distortion of lower symmetry was looked for, except any that an order of spins or orbitals brings, so the crystal may be unstable against one.", "The values with spin–orbit coupling rest on a further run, with no atom moved. All the others leave it out.", "The hull is built from a list of measured and predicted phases of these elements, in the same method. Most of those were relaxed by a learned potential and then loosely by DFT, which in a few left the potential's cell as it was.", "In our tests the cohesive energies of 22 transition metals missed by 0.4 eV per atom on average, and a compound carries its elements' errors in proportion.", "The states at the Fermi level are averaged over about 0.1 eV.", "The formation energy is relative to fcc Ir and diamond Si.", "Our list of phases has no other structure of this formula, so none was compared.", "The relaxed crystal is itself among the listed phases, one from the Materials Project."], "values": {"formation_energy_eV_per_atom": -0.534, "energy_above_hull_meV_per_atom": 58, "cohesive_energy_eV_per_atom": 6.02, "band_gap_eV": 0.0, "states_at_fermi_level_per_eV_per_atom": 0.31, "unenhanced_sommerfeld_coefficient_mJ_per_K2_per_mol_of_atoms": 0.72, "density_g_per_cm3": 9.02, "volume_Å3_per_atom": 15.25, "magnetic_order": "none", "formation_energy_with_spin_orbit_eV_per_atom": -0.532, "band_gap_with_spin_orbit_eV": 0.0, "states_at_fermi_level_with_spin_orbit_per_eV_per_atom": 0.28, "dimensions_of_bonding": 3, "is_polar": false, "nearest_neighbours_Å": {"Ir–Si": 2.46}, "neighbours": {"Ir": "8 Si at 2.46 Å [cube]", "Si": "4 Ir at 2.46 Å and 6 Si at 2.84 Å"}, "lowest_mixture_of_other_formulas": [{"formula": "Ir3Si5", "space_group": "P2_1/c", "share_of_atoms": 0.889, "formation_energy_eV_per_atom": -0.666, "structure_is_from": "the Materials Project"}, {"formula": "Si", "share_of_atoms": 0.111}], "energy_above_that_mixture_meV_per_atom": 58}, "structure": {"cell": {"a": 5.677}, "sites": [["Ir", "4a", 0, 0, 0], ["Si", "8c", 0.25, 0.25, 0.25]], "relaxed_in": "r²SCAN", "before_relaxation": {"source": "a calculated one from the Materials Project", "space_group": "Fm-3m", "cell": {"a": 5.684}, "sites": [["Ir", "4a", 0, 0, 0], ["Si", "8c", 0.25, 0.25, 0.25]]}}, "notes_on_the_results": {"notes": ["No lower state came from starting with parallel spins."]}, "run_times": {"relaxation_and_ground_state": ["The learned potential PET-MAD, first guess at the structure, which DFT may not use (3 atoms): 13 s on 4 vCPUs (AMD EPYC).", "r²SCAN single point, 4 runs (3 atoms): from 3 s (6×6×6 k-mesh, spin-polarised) to 5 s (9×9×9 k-mesh, spin-polarised, light settings) on 4 vCPUs (Intel Xeon), summing to 14 s.", "r²SCAN relaxation, 2 runs (3 atoms, 5 steps): 4 s (9×9×9 k-mesh) and 5 s (17×17×17 k-mesh) on 4 vCPUs (AMD EPYC 9R45).", "r²SCAN single point with band energies (3 atoms, 1,024 k-points, bands at 145 k-points): 3 s on 4 vCPUs (AMD EPYC 9R45).", "r²SCAN single point with density of states (3 atoms, 14×14×14 k-mesh): 3 s on 4 vCPUs (AMD EPYC 9R45).", "r²SCAN+SOC single point with density of states (3 atoms, 14×14×14 k-mesh): 13 s on 4 vCPUs (Intel Xeon Platinum 8259CL).", "Together these used 3.7 vCPU-minutes."]}}